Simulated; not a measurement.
{"material": "amorphous SiO₂/largely crystalline HfO₂ with an oxide layer of Sr, at 3.6×10¹⁴ cations/cm²", "family": "thinner and thicker dipole layers between amorphous silica and largely crystalline hafnia", "design": {"dopant": "Sr", "codopant": null, "share": 50, "cations": 4}, "added_cations_1e14_per_cm2": {"Sr": 3.63}, "method": "Learned potentials made this structure. NEP89 quenched the two films, and PET-MAD relaxed them, and then, with every mass set to 25 u, melted the middle of the stack at 5000 K, held it at 3200 K for 4.5 ps, cooled it to 1400 K in 9 ps and then to 100 K, and relaxed it. r²SCAN at 500 eV (PAW, Γ point, dipole correction) then relaxed it for up to 12 steps, towards 0.12 eV/Å. Atoms tagged 0 stayed where the potentials put them, and those tagged 2 moved as one body. The undoped stacks' and crystalline oxides' values were calculated beforehand in the DFT code, with the same PAW files. A threshold shift is the vacuum step of a blank, which is the same stack with a layer of HfO₂, less this stack's. The blank's layer has as many cations as this one. What HSE06 adds to the blank is taken from a blank with eight. No cell was tested for whether bonds still join the silica to the hafnia.", "check_against_measurements": "At this dose the method failed its check. With La, Al and Y, mean shifts from the blank were 0.165 V off, where predicting no shift gives 0.166, though the three came out in the measured order. From the stack with no layer, which wasn't the check's zero, they were 0.05 V off. The measured values were interpolated or scaled from other doses, and the other elements and quantities are unchecked at this one. Measured with Sr alone, in other stacks: the most negative of five caps of unknown dose (Kirsch et al., Applied Physics Letters, 2008), whose shifts were 0.25 to 0.6 V in size (Sivasubramani et al., VLSI Symposium 2007).", "limits": "There is no silicon channel, gate metal or fixed charge, and the layer was put at the interface by hand. The potentials have no explicit long-range electrostatics. PET-MAD's energies favour large dipoles more than r²SCAN's do, so it probably exaggerates differences between layers. The slab's free faces can set its gap. The melt's height is fixed by an assumed volume for each oxide, which the added thickness mostly repeats.", "note": "This is one small glass. Its step scatters from glass to glass by 0.6 to 1.2 V, depending on the layer, so only the mean of many is a prediction. A state's shares are as the DFT code divides it among the atoms, and another division would give other shares.", "zero_of_the_shifts": "The blank only adds HfO₂ to HfO₂, which should shift nothing, yet its vacuum step lies 0.21 ± 0.05 V from that of the stack with no layer, for an unknown cause. So the zero of these shifts is unsure by about that much, and those from the blank were mostly more negative than the measured ones.", "threshold_shift_of_all_cells_V": {"mean": -0.639, "standard_error": 0.076, "cells": 128, "mean_from_the_stack_with_no_layer": -0.425}, "r2SCAN": {"vacuum_step_hafnia_less_silica_eV": -0.307, "slab_gap_eV": 4.194, "highest_filled_state_shares": {"O": 0.94, "Si": 0.03, "Hf": 0.01, "Sr": 0.02}, "lowest_empty_state_shares": {"O": 0.7, "Si": 0.23, "Hf": 0.01, "Sr": 0.07}, "threshold_shift_V": -1.613, "largest_force_left_eV_per_angstrom": 0.097, "dopants": {"Sr": {"effective_coordination_number": 4.61, "oxygen_bond_angstrom": 2.488, "share_of_its_oxygens_on_Si": 0.71, "share_of_its_oxygens_on_Hf": 0.57}}, "Si_O_Si_bridges": 41, "oxygens_on_one_Si": 14, "O_O_bonds": 0}, "structure_from_the_learned_potentials": {"cell_angstrom": [10.5, 10.5, 28.0], "elements": "O O O O O O O O Si O Si O O O Si O Si O O Si O Si O O Si Si Si O O O Si O O O Si O Si O O O Si O O O O O O O O Si Si Si Si O Si O O O O Si O O Si O Si O Si O O O Si Si Hf O O Hf Hf O O O O Hf O O O O O Hf O Hf O O O O Hf O O Hf O Hf O Hf O O O O O O Hf O O O O Hf Hf Hf O Hf O O Hf O O O Hf O Hf O O O Hf Hf O O Hf O Hf O O O Hf O Hf O Sr O Sr O O Sr Sr O", "tags": "00101010110110110010100000011110010101010110100010100010111100111010101121212222121221211112112121121212221122221211212211212212212211211112121111111111", "positions_angstrom": [[5.346, 7.885, 5.61], [6.791, 5.822, 6.011], [6.697, 8.7, 9.562], [0.037, 2.566, 6.826], [7.151, 4.455, 15.21], [3.437, 4.273, 8.245], [8.436, 4.61, 12.192], [1.665, 0.792, 5.858], [3.452, 8.828, 11.387], [6.05, 0.662, 10.315], [1.586, 2.216, 6.62], [7.196, 4.985, 9.902], [10.448, 8.826, 10.729], [2.336, 8.826, 7.356], [7.189, 10.28, 9.539], [1.773, 3.294, 10.133], [7.77, 0.373, 6.459], [4.191, 5.452, 5.986], [2.592, 9.742, 14.239], [1.474, 7.513, 7.833], [6.449, 3.001, 11.454], [8.383, 5.905, 6.28], [7.542, 0.557, 8.054], [5.347, 9.317, 7.806], [9.937, 8.491, 6.07], [5.214, 8.133, 8.921], [2.143, 9.734, 5.995], [0.533, 4.137, 12.311], [1.24, 5.602, 16.826], [4.2, 8.051, 10.129], [9.207, 9.448, 11.708], [5.153, 6.782, 8.006], [8.458, 3.424, 8.146], [4.694, 8.096, 15.158], [2.932, 2.97, 9.06], [2.776, 10.144, 10.836], [5.375, 6.476, 6.409], [5.958, 5.562, 12.246], [8.534, 5.994, 7.905], [2.239, 7.779, 11.824], [9.028, 3.075, 6.648], [4.491, 8.96, 12.674], [9.816, 4.701, 9.965], [8.937, 9.77, 6.16], [10.447, 6.501, 11.658], [9.098, 7.178, 5.534], [3.725, 9.862, 5.554], [1.899, 6.135, 7.053], [8.561, 10.404, 10.455], [8.52, 4.809, 9.016], [8.62, 4.97, 15.762], [2.922, 4.879, 6.814], [5.168, 9.394, 6.178], [10.449, 7.977, 7.525], [3.876, 2.638, 13.517], [0.84, 8.941, 5.291], [3.164, 3.733, 12.461], [10.114, 10.391, 12.684], [8.196, 8.504, 12.412], [1.776, 3.251, 11.785], [6.382, 10.398, 5.745], [2.355, 1.893, 8.007], [0.93, 7.547, 10.913], [4.229, 2.445, 9.868], [4.178, 9.381, 14.251], [8.192, 1.866, 5.951], [5.285, 1.913, 10.991], [2.261, 3.598, 6.022], [1.486, 7.184, 9.411], [8.988, 4.465, 5.796], [9.895, 5.0, 11.567], [6.887, 4.609, 11.459], [3.866, 2.414, 22.284], [1.775, 0.751, 18.958], [2.577, 4.168, 22.654], [1.43, 3.999, 15.654], [1.201, 4.166, 21.184], [0.079, 9.417, 20.887], [7.858, 5.91, 20.693], [7.853, 9.412, 20.693], [0.099, 1.093, 15.274], [3.863, 9.414, 22.284], [9.439, 9.937, 17.585], [5.332, 5.916, 20.886], [5.017, 7.665, 22.705], [6.832, 0.683, 18.919], [2.605, 9.415, 20.701], [1.218, 0.59, 13.767], [6.357, 7.718, 19.016], [2.307, 5.867, 18.51], [2.532, 2.183, 14.357], [7.823, 7.663, 22.645], [7.109, 1.97, 16.564], [4.53, 1.579, 12.401], [1.2, 7.668, 21.186], [8.804, 7.419, 18.39], [2.572, 0.665, 22.655], [5.235, 7.894, 17.112], [3.354, 4.635, 15.446], [3.869, 5.914, 22.282], [9.915, 4.109, 15.17], [6.452, 4.166, 21.179], [8.553, 4.637, 17.397], [10.263, 7.667, 22.709], [5.019, 4.165, 22.706], [2.575, 7.668, 22.657], [5.113, 3.017, 14.479], [3.794, 4.494, 18.109], [9.111, 9.414, 22.276], [2.608, 5.918, 20.7], [0.081, 2.417, 20.888], [5.327, 9.417, 20.889], [1.36, 1.736, 12.072], [9.113, 2.416, 22.277], [5.617, 0.609, 16.777], [2.566, 9.268, 18.519], [5.015, 0.666, 22.708], [2.856, 2.698, 18.591], [7.822, 0.668, 22.642], [10.262, 0.666, 22.706], [7.915, 9.238, 18.547], [9.656, 2.058, 18.274], [7.824, 4.168, 22.654], [6.694, 4.097, 19.094], [6.444, 0.667, 21.176], [7.855, 2.424, 20.693], [7.815, 2.481, 18.413], [0.084, 5.918, 20.893], [10.266, 4.164, 22.708], [4.363, 9.829, 17.785], [1.198, 0.666, 21.184], [9.113, 5.914, 22.279], [1.482, 4.105, 19.16], [1.316, 7.66, 19.069], [6.447, 7.666, 21.176], [4.483, 2.253, 17.294], [5.017, 4.121, 16.292], [5.94, 5.979, 17.032], [6.75, 9.3, 16.873], [2.607, 2.413, 20.702], [7.459, 5.934, 18.517], [5.329, 2.417, 20.888], [0.346, 0.825, 17.246], [1.635, 2.595, 17.001], [7.536, 2.464, 14.095], [1.507, 9.615, 16.945], [0.818, 0.546, 10.062], [5.058, 0.116, 14.909], [8.735, 6.535, 15.431], [6.878, 7.109, 13.746], [10.409, 7.765, 16.632], [3.542, 7.421, 17.992]]}, "structure_after_r2SCAN": {"cell_angstrom": [10.5, 10.5, 28.0], "elements": "O O O O O O O O Si O Si O O O Si O Si O O Si O Si O O Si Si Si O O O Si O O O Si O Si O O O Si O O O O O O O O Si Si Si Si O Si O O O O Si O O Si O Si O Si O O O Si Si Hf O O Hf Hf O O O O Hf O O O O O Hf O Hf O O O O Hf O O Hf O Hf O Hf O O O O O O Hf O O O O Hf Hf Hf O Hf O O Hf O O O Hf O Hf O O O Hf Hf O O Hf O Hf O O O Hf O Hf O Sr O Sr O O Sr Sr O", "tags": "00101010110110110010100000011110010101010110100010100010111100111010101121212222121221211112112121121212221122221211212211212212212211211112121111111111", "positions_angstrom": [[5.346, 7.885, 5.61], [6.791, 5.822, 6.011], [6.682, 8.676, 9.556], [0.037, 2.566, 6.826], [6.835, 4.507, 15.001], [3.437, 4.273, 8.245], [8.344, 4.626, 12.154], [1.665, 0.792, 5.858], [3.317, 8.885, 11.246], [5.992, 0.633, 10.266], [1.586, 2.216, 6.62], [7.165, 4.945, 9.851], [10.304, 8.738, 10.58], [2.336, 8.826, 7.356], [7.134, 10.269, 9.502], [1.716, 3.325, 10.059], [7.77, 0.373, 6.459], [4.191, 5.452, 5.986], [2.325, 9.713, 14.002], [1.474, 7.513, 7.833], [6.405, 2.971, 11.428], [8.383, 5.905, 6.28], [7.542, 0.557, 8.054], [5.347, 9.317, 7.806], [9.937, 8.491, 6.07], [5.214, 8.133, 8.921], [2.143, 9.734, 5.995], [0.476, 4.156, 12.328], [0.893, 5.687, 16.476], [4.123, 8.081, 10.049], [9.092, 9.359, 11.588], [5.153, 6.782, 8.006], [8.458, 3.424, 8.146], [4.389, 8.113, 14.926], [2.932, 2.97, 9.06], [2.616, 10.157, 10.628], [5.375, 6.476, 6.409], [5.811, 5.551, 12.088], [8.534, 5.994, 7.905], [2.145, 7.832, 11.752], [9.028, 3.075, 6.648], [4.358, 9.064, 12.507], [9.797, 4.725, 9.987], [8.937, 9.77, 6.16], [10.401, 6.512, 11.698], [9.098, 7.178, 5.534], [3.725, 9.862, 5.554], [1.899, 6.135, 7.053], [8.501, 10.4, 10.394], [8.52, 4.809, 9.016], [8.291, 5.035, 15.533], [2.922, 4.879, 6.814], [5.168, 9.394, 6.178], [10.449, 7.977, 7.525], [3.727, 2.562, 13.399], [0.84, 8.941, 5.291], [3.067, 3.658, 12.327], [10.012, 10.287, 12.538], [8.052, 8.446, 12.288], [1.652, 3.227, 11.697], [6.382, 10.398, 5.745], [2.355, 1.893, 8.007], [0.845, 7.529, 10.862], [4.225, 2.44, 9.83], [3.914, 9.419, 14.061], [8.192, 1.866, 5.951], [5.247, 1.886, 10.957], [2.261, 3.598, 6.022], [1.443, 7.122, 9.393], [8.988, 4.465, 5.796], [9.817, 5.024, 11.594], [6.809, 4.592, 11.403], [3.431, 2.511, 21.969], [1.334, 0.844, 18.656], [2.142, 4.264, 22.339], [1.103, 4.094, 15.332], [0.765, 4.263, 20.869], [-0.357, 9.514, 20.572], [7.423, 6.007, 20.378], [7.417, 9.508, 20.378], [-0.288, 1.244, 14.977], [3.428, 9.511, 21.97], [9.044, 10.044, 17.251], [4.896, 6.012, 20.571], [4.582, 7.762, 22.39], [6.425, 0.777, 18.632], [2.169, 9.512, 20.386], [0.987, 0.615, 13.635], [5.968, 7.812, 18.728], [1.898, 5.957, 18.207], [2.35, 2.115, 14.173], [7.387, 7.76, 22.33], [6.744, 2.062, 16.354], [4.439, 1.519, 12.311], [0.764, 7.764, 20.871], [8.416, 7.529, 18.098], [2.136, 0.762, 22.34], [4.847, 7.984, 16.893], [3.055, 4.654, 15.196], [3.433, 6.011, 21.967], [9.551, 4.149, 14.926], [6.016, 4.263, 20.864], [8.224, 4.723, 17.173], [9.828, 7.764, 22.394], [4.584, 4.262, 22.391], [2.139, 7.764, 22.342], [4.904, 2.985, 14.39], [3.396, 4.601, 17.866], [8.676, 9.511, 21.962], [2.173, 6.015, 20.385], [-0.354, 2.514, 20.573], [4.892, 9.514, 20.574], [1.113, 1.737, 11.916], [8.678, 2.513, 21.962], [5.242, 0.708, 16.596], [2.147, 9.368, 18.208], [4.579, 0.763, 22.393], [2.443, 2.807, 18.301], [7.386, 0.764, 22.327], [9.826, 0.763, 22.391], [7.546, 9.341, 18.247], [9.275, 2.156, 18.0], [7.389, 4.265, 22.34], [6.258, 4.203, 18.767], [6.009, 0.764, 20.861], [7.42, 2.521, 20.378], [7.445, 2.601, 18.167], [-0.352, 6.015, 20.578], [9.83, 4.261, 22.393], [3.97, 9.91, 17.552], [0.763, 0.763, 20.869], [8.678, 6.011, 21.964], [1.046, 4.21, 18.838], [0.885, 7.759, 18.739], [6.012, 7.763, 20.861], [4.107, 2.34, 17.107], [4.708, 4.188, 16.09], [5.58, 6.085, 16.754], [6.366, 9.39, 16.607], [2.171, 2.51, 20.387], [7.086, 6.032, 18.227], [4.893, 2.514, 20.573], [-0.054, 0.944, 16.959], [1.267, 2.694, 16.681], [7.462, 2.453, 14.045], [1.131, 9.752, 16.604], [0.623, 0.521, 9.933], [4.711, 0.173, 14.737], [8.414, 6.594, 15.192], [6.554, 7.16, 13.603], [10.056, 7.855, 16.357], [3.114, 7.522, 17.686]]}, "run_times": ["melt and quench of 2 cells with the learned potential PET-MAD, 64 runs (152 atoms): 2,214 to 6,472 s each on 4 vCPUs (AMD EPYC, Intel Xeon).", "r²SCAN relaxation, 128 runs (152 atoms): 79 to 532 s each on 16 vCPUs (AMD EPYC, Intel Xeon).", "HSE06 single point, 4 runs (152 atoms): 392 to 471 s each on 16 vCPUs (AMD EPYC)."]}